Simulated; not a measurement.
{"reaction": "[GaCl2Br]2 → 2 GaCl2Br", "what": "Splitting the dimer of bromodichlorogallium, in the gas", "about": "Each species is calculated as one uncharged molecule in vacuum, in its lowest form found, whatever its form in a real solid, liquid or vapour. Molecules are chosen to fill series, and some have never been made.", "series": ["Splitting the dimer of MCl2Br, in the gas", "Splitting the dimer of GaBrZ2, in the gas", "Splitting the dimer of GaCl2Z, in the gas"], "method": {"program": "The DFT code, in Gaussian basis sets, with all electrons and scalar relativity (X2C).", "structures": "Shapes, conformers and spins were searched with the learned potential OrbMol-v2. The lowest few of each spin were then relaxed in PBE0-D3(BJ), which also gave the harmonic vibrations. That used x2c-TZVPPall on C and H, and the energies' basis on other atoms.", "energies": "Single points on those structures, each with a search for lower electronic states, in x2c-TZVPPall (quadruple zeta from K on) with added diffuse functions, and with no counterpoise correction. Open shells are unrestricted, and so is a singlet where that lowers it. Each species has the spin that is lowest in ωB97M-V, which is the main method. ωB97M(2) is a double hybrid.", "CCSD(T)": "On restricted Hartree–Fock orbitals, in x2c-TZVPPall, plus MP2's change on going to x2c-QZVPPall with added diffuse functions. Hf to Hg instead have cc-pwCVTZ-PP and cc-pwCVQZ-PP, with core potentials. The valence is correlated, with any shells just under it, and the rest is frozen. It isn't extrapolated to a complete basis.", "thermal_terms": "An ideal gas at 1 bar, of rigid rotors with PBE0-D3(BJ)'s unscaled harmonic vibrations. The entropy of modes under about 100 cm⁻¹ is damped by Grimme's formula. Only one conformer counts, so entropies and free energies of floppy molecules are rough. All the methods share these terms, and the spin–orbit shift.", "charges_and_bond_orders": "Intrinsic charges and spin populations come from the DFT code's own form of intrinsic atomic orbitals, and bond orders are Wiberg–Mayer indices in similar orbitals.", "spin_orbit_coupling": "Only degenerate radicals' first-order lowering is counted, from their PBE0 orbitals, or for a free atom from the DFT code's built-in PBE atom."}, "check_against_measurements": "On 20 measured enthalpies of splitting dimers (halides of Li, Na, K, Al, Ga, In, Sn and Fe, and Al2Me6), ωB97M-V is off by a mean of 5 kJ/mol (3.1%), and passes the marks that were set beforehand. Its changes between like molecules are 14% off, and 28 of the 28 clear ones have the right sign. The other methods' mean errors are PBE0-D3(BJ) 3.7%, r²SCAN-D4 3.7%, ωB97M(2) 2.9%, CCSD(T) 1.5% on 12. CCSD(T)'s leaves out 2 cases with a free Cu atom or opposed spins, withheld by a rule made after this check showed that such values can be far off.", "check_of_the_search": "Of 139 random reactions that were searched again, with 2.5 times the effort and other random starts, 0 of 263 species and 2 of 32 saddles came out over 4 kJ/mol lower. The largest fall in a barrier was 41 kJ/mol (13%). The reaction enthalpies moved by a mean of 0.1 kJ/mol (0.04%). That leaves out 1 whose repeat hadn't ended.", "products_less_reactants": {"enthalpy_at_298_K_kJ_per_mol": {"ωB97M-V": 92.1, "PBE0-D3(BJ)": 93.9, "r²SCAN-D4": 94.4, "ωB97M(2)": 93.8, "CCSD(T)": 93.0}, "agreement": "The 5 values agree on its sign. They span 2 kJ/mol, or 3% of ωB97M-V's.", "its_parts_kJ_per_mol": {"ωB97M-V electronic energy": 96.9, "spin–orbit shift": 0.0, "PBE0-D3(BJ) zero-point energy": -2.7, "heating to 298 K": -2.1}, "PBE0-D3(BJ)_entropy_at_298_K_J_per_mol_K": 182, "ωB97M-V_Gibbs_energy_at_1_bar_kJ_per_mol": {"298 K": 38, "500 K": -2, "700 K": -41}, "D3(BJ)_dispersion's_part_of_PBE0's_value_kJ_per_mol": 20.1}, "ceilings_on_the_rate": {"method": "A rough ceiling, as no path was searched: the equilibrium constant, times the rate at which the two products would rejoin if every collision of hard spheres 5 Å across did so, and at most kT/h. A barrier to rejoining, a change of spin or the need to line up makes the real rate lower, perhaps by powers of ten. It's the forward rate alone, in the high-pressure limit, so a small molecule at a reactor's pressure can be far slower, and a surface far faster. The rates aren't checked against measurements, and an error of 10 kJ/mol changes one 8-fold at 300 °C. The methods share their entropies, whose error can be tenfold too, and isn't in the spread.", "200 °C": {"log10_of_the_rate_per_s": {"ωB97M-V": 8.9, "PBE0-D3(BJ)": 8.7, "r²SCAN-D4": 8.6, "ωB97M(2)": 8.7, "CCSD(T)": 8.8}, "spread_across_methods_in_powers_of_ten": 0.3, "in_ωB97M-V": {"set_by": "the products' parting", "ΔH_kJ_per_mol": 89, "log10_of_the_prefactor_of_exp(−ΔH/RT)_per_s": 18.7}}, "300 °C": {"log10_of_the_rate_per_s": {"ωB97M-V": 10.7, "PBE0-D3(BJ)": 10.5, "r²SCAN-D4": 10.5, "ωB97M(2)": 10.5, "CCSD(T)": 10.6}, "spread_across_methods_in_powers_of_ten": 0.2, "in_ωB97M-V": {"set_by": "the products' parting", "ΔH_kJ_per_mol": 88, "log10_of_the_prefactor_of_exp(−ΔH/RT)_per_s": 18.7}}, "400 °C": {"log10_of_the_rate_per_s": {"ωB97M-V": 12.0, "PBE0-D3(BJ)": 11.8, "r²SCAN-D4": 11.8, "ωB97M(2)": 11.8, "CCSD(T)": 11.9}, "spread_across_methods_in_powers_of_ten": 0.2, "in_ωB97M-V": {"set_by": "the products' parting", "ΔH_kJ_per_mol": 86, "log10_of_the_prefactor_of_exp(−ΔH/RT)_per_s": 18.6}}}, "species": [{"species": "[GaCl2Br]2", "name": "bromodichlorogallium dimer", "formula": "Br2Cl4Ga2", "spin": "singlet", "starts_relaxed": {"by the learned potential": 48, "by DFT, until clearly higher": 8}, "in_PBE0-D3(BJ)": {"bonds_to_the_centre": [{"ligand": "Cl", "count": 2, "distances_Å": {"Ga–Cl": 2.112}, "bond_order": 0.97, "relaxed_force_constant_N_per_m": 260, "ligand's_intrinsic_charge_e": -0.28}, {"ligand": "Cl", "count": 2, "binds": "bridging", "distances_Å": {"Ga–Cl": [2.318, 2.32]}, "sum_of_those_bonds'_orders": 1.11, "ligand's_intrinsic_charge_e": -0.19}, {"ligand": "Br", "count": 2, "distances_Å": {"Ga–Br": 2.249}, "bond_order": 1.04, "relaxed_force_constant_N_per_m": 225, "ligand's_intrinsic_charge_e": -0.2}], "angles_degrees": {"Br–Ga–Cl": [110, 124], "Cl–Ga–Cl": [91, 109]}, "distance_between_the_centres_Å": 3.26, "bond_order_between_the_centres": 0.03, "centre's_charge_e": {"intrinsic": 0.68, "Bader": 1.58}, "dipole_moment_D": 0.02, "highest_filled_level_eV": -8.97, "orbital_gap_eV": 6.73, "zero_point_energy_kJ_per_mol": 21.1, "entropy_at_298_K_J_per_mol_K": 507, "strongest_harmonic_infrared_bands_[cm⁻¹,km/mol]": [[103, 6], [140, 7], [270, 67], [307, 208], [443, 130]], "atoms_Å": "Ga 0.000 0.000 0.000; Cl -0.272 1.132 -1.762; Cl 1.235 1.261 1.505; Br 0.716 -2.132 0.016; Ga -0.645 1.449 2.848; Cl -0.360 0.279 4.582; Cl -1.889 0.219 1.326; Br -1.365 3.580 2.883"}}, {"species": "GaCl2Br", "name": "bromodichlorogallium", "formula": "BrCl2Ga", "spin": "singlet", "starts_relaxed": {"by the learned potential": 16, "by DFT, until clearly higher": 3}, "in_PBE0-D3(BJ)": {"bonds_to_the_centre": [{"ligand": "Cl", "count": 2, "distances_Å": {"Ga–Cl": 2.106}, "bond_order": 0.99, "relaxed_force_constant_N_per_m": 266, "ligand's_intrinsic_charge_e": -0.28}, {"ligand": "Br", "count": 1, "distances_Å": {"Ga–Br": 2.243}, "bond_order": 1.06, "relaxed_force_constant_N_per_m": 229, "ligand's_intrinsic_charge_e": -0.2}], "angles_degrees": {"Br–Ga–Cl": [120], "Cl–Ga–Cl": [119]}, "centre's_charge_e": {"intrinsic": 0.77, "Bader": 1.55}, "dipole_moment_D": 0.41, "highest_filled_level_eV": -9.01, "orbital_gap_eV": 6.79, "zero_point_energy_kJ_per_mol": 9.2, "entropy_at_298_K_J_per_mol_K": 344, "strongest_harmonic_infrared_bands_[cm⁻¹,km/mol]": [[120, 7], [130, 8], [295, 12], [426, 67], [462, 86]], "atoms_Å": "Ga 0.000 0.000 0.000; Cl 0.562 -1.276 -1.578; Cl -0.023 2.081 -0.321; Br -0.565 -0.846 1.999"}}], "notes_on_the_results": {"remarks": ["The dimer is bridged by 2 Cl."]}, "run_times": ["search over shapes, conformers and spins, with the learned potential OrbMol-v2, 2 runs (4 to 8 atoms): 10 to 35 s each on 4 vCPUs (Intel Xeon).", "PBE0-D3(BJ) relaxations and vibrations, in the DFT code (8 atoms): 1,317 s on 8 vCPUs (AMD EPYC).", "single points in four functionals, with PBE0's charges and bond orders, in the DFT code (8 atoms): 216 s on 8 vCPUs (Intel Xeon).", "PBE0-D3(BJ) relaxations and vibrations, in the DFT code (4 atoms): 230 s on 4 vCPUs (AMD EPYC).", "single points in four functionals, with PBE0's charges and bond orders, in the DFT code (4 atoms): 46 s on 4 vCPUs (AMD EPYC).", "CCSD(T) in a triple-zeta basis, and MP2 in a quadruple-zeta one, in the DFT code (8 atoms): 464 s on 16 vCPUs (AMD EPYC).", "CCSD(T) in a triple-zeta basis, and MP2 in a quadruple-zeta one, in the DFT code (4 atoms): 25 s on 8 vCPUs (AMD EPYC)."]}